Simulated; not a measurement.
{"formula": "EuSbO2I", "space_group": "Cmcm", "property": "electric field gradients and quadrupole couplings", "method": {"name": "r²SCAN", "program": "dft", "known_error": "In our tests on 74 crystals, none a known magnet or with a U, 83 quadrupole couplings lay typically 10% from the measured ones, but small ones can be far off, and in four salts with nearly degenerate d orbitals Fe's Mössbauer splittings were mostly 1.6 to 3 times too large."}, "notes": ["The gradients are for atoms at rest. Vzz is the tensor's principal value of largest size. A coupling is the size of eQVzz/h, for the isotope's tabulated quadrupole moment Q (Stone, IAEA, INDC(NDS)-0833, 2021).", "Spin–orbit coupling is left out, which can move the gradients at and beside Eu, Sb and I. In our tests it moved some heavy elements' by next to nothing, and Bi's in Bi₂Se₃ by over half.", "We haven't compared a gradient at Eu with measurement, so the known error doesn't cover it.", "The gradients are those of the magnetic state, whose order, uneven filling of the orbitals or slight distortion can give a site a gradient or an asymmetry that the structure's symmetry forbids. Where it makes a site's atoms differ, the largest is given. An NQR line leaves out the hyperfine field of that order, which would split it.", "The remaining notes are on the crystal's structure and ground state.", "r²SCAN can make the volume of a compound of divalent Eu 5% too small.", "r²SCAN puts europium's filled 4f states too high, so the real gap may be much wider than r²SCAN's.", "The ground state's two gaps alone don't show whether spin–orbit coupling has inverted the bands.", "With spin–orbit coupling a gap in r²SCAN is usually too narrow, unless the bands are inverted, so it needn't be nearer the real one than the gap without.", "r²SCAN can choose the wrong magnetic order, or give one to a crystal that really has none."], "caution": "The crystal's structure or ground state is in some doubt; see the notes after the results.", "values": {"sites": {"Eu": {"Vzz_1e21_V_per_m2": 5.95, "asymmetry": 0.45, "isotope": "151Eu", "quadrupole_coupling_size_MHz": 130, "highest_NQR_line_MHz": 37.6}, "Sb": {"Vzz_1e21_V_per_m2": -25.4, "asymmetry": 0.19, "isotope": "121Sb", "quadrupole_coupling_size_MHz": 334, "highest_NQR_line_MHz": 99.4}, "O": {"Vzz_1e21_V_per_m2": 5.8, "asymmetry": 0.78, "isotope": "17O", "quadrupole_coupling_size_MHz": 3.59, "highest_NQR_line_MHz": 0.984}, "I": {"Vzz_1e21_V_per_m2": 8.95, "asymmetry": 0.08, "Vzz_axis": "along b", "isotope": "127I", "quadrupole_coupling_size_MHz": 149, "highest_NQR_line_MHz": 44.6}}}, "structure": {"cell": {"a": 5.788, "b": 13.616, "c": 5.554}, "sites": [["Eu", "4c", 0, 0.1003, 0.25], ["Sb", "4c", 0, 0.4313, 0.25], ["O", "8e", 0.2768, 0, 0], ["I", "4c", 0, 0.7555, 0.25]], "relaxed_in": "r²SCAN", "starting_structure": "a calculated one, made by putting other elements into a structure from the Materials Project or the Crystallography Open Database and relaxing it with the learned potential PET-OMat"}, "ground_state": {"method": "r²SCAN", "program": "dft", "energy_above_hull_meV_per_atom": 0, "magnetic_order": "ferromagnetic"}, "notes_on_the_results": {"notes": ["By Löwdin's projections, I's p orbital along the axis of Vzz holds 1.76 electrons, and the two across it 1.80 each on average. These counts move charge from anions to cations, so they compare only between sites with like neighbours, and to about 0.03 electron. In our tests an imbalance of under 0.2 electron followed the gradient poorly.", "The remaining notes are on the crystal's structure and ground state.", "Going by its formulas, the lowest mixture of competing phases holds more trivalent Eu than the crystal does. r²SCAN binds that ion too weakly, and so puts the crystal too low against that mixture."]}, "run_times": {"this_property": ["r²SCAN single point with electric field gradients (10 atoms, 240 k-points, spin-polarised): 27 s on 16 vCPUs (Intel Xeon).", "r²SCAN single point (10 atoms, 240 k-points, spin-polarised): 47 s on 16 vCPUs (Intel Xeon).", "Together these used 20 vCPU-minutes."]}}